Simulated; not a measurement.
{"formula": "Sc2RuAl", "space_group": "P4/mmm", "property": "relaxed structure and formation energy", "method": {"name": "r²SCAN", "program": "dft", "known_error": "On alloys and other crystals with few anions or none in our tests, it missed measured formation enthalpies by 0.05 eV per atom and volumes by 1.5% on average. Its competing phases and elements may have used any of our builds. Put on one zero, their energies agreed within 0.13 meV per atom in nine of ten, but about one magnetic run in fifty ended in another state."}, "notes": ["A learned potential took the relaxation's first steps, and DFT finished it. No distortion of lower symmetry was looked for, except any that an order of spins or orbitals brings, so the crystal may be unstable against one.", "The hull is built from a list of measured and predicted phases of these elements, in the same method. Most of those were relaxed by a learned potential and then loosely by DFT, which in a few left the potential's cell as it was.", "In our tests the cohesive energies of 22 transition metals missed by 0.4 eV per atom on average, and a compound carries its elements' errors in proportion.", "The states at the Fermi level are averaged over about 0.1 eV.", "The formation energy is relative to hcp Sc (ferromagnetic in r²SCAN, unlike the real metal; the moments lower that metal by about 40 meV per Sc atom), hcp Ru and fcc Al."], "caution": "Some of these results are doubtful; see the notes after them.", "values": {"formation_energy_eV_per_atom": -0.562, "energy_above_hull_meV_per_atom": 60, "cohesive_energy_eV_per_atom": 5.05, "band_gap_eV": 0.0, "states_at_fermi_level_per_eV_per_atom": 0.41, "unenhanced_sommerfeld_coefficient_mJ_per_K2_per_mol_of_atoms": 0.97, "density_g_per_cm3": 5.13, "volume_Å3_per_atom": 17.65, "magnetic_order": "none", "dimensions_of_bonding": 3, "is_polar": false, "nearest_neighbours_Å": {"Sc–Al": 2.84, "Sc–Ru": 2.84}, "neighbours": {"Sc": "4 Ru at 2.84 Å, 4 Al at 2.84 Å and 6 Sc (4 at 3.23 and 2 at 3.39 Å)", "Ru": "8 Sc at 2.84 Å and 4 Al at 3.23 Å", "Al": "8 Sc at 2.84 Å and 4 Ru at 3.23 Å"}, "shortest_distances_of_other_pairs_Å": {"Ru–Ru": 3.39, "Al–Al": 3.39}, "lowest_mixture_of_other_formulas": [{"formula": "Sc3RuAl2", "space_group": "P4/mmm", "share_of_atoms": 0.429, "formation_energy_eV_per_atom": -0.59, "structure_is_from": "Alexandria"}, {"formula": "Sc3Ru2", "space_group": "I4/mmm", "share_of_atoms": 0.357, "formation_energy_eV_per_atom": -0.564, "structure_is_by_analogy": true}, {"formula": "Sc2RuAl3", "space_group": "P6_3/mmc", "share_of_atoms": 0.214, "formation_energy_eV_per_atom": -0.698, "structure_is_from": "the Materials Project"}], "energy_above_that_mixture_meV_per_atom": 42}, "structure": {"cell": {"a": 4.564, "c": 3.388}, "sites": [["Sc", "2e", 0, 0.5, 0.5], ["Ru", "1a", 0, 0, 0], ["Al", "1c", 0.5, 0.5, 0]], "relaxed_in": "r²SCAN", "before_relaxation": {"source": "a calculated one from the Open Quantum Materials Database", "space_group": "P4/mmm", "cell": {"a": 4.581, "c": 3.394}, "sites": [["Sc", "2e", 0, 0.5, 0.5], ["Ru", "1a", 0, 0, 0], ["Al", "1c", 0.5, 0.5, 0]]}}, "notes_on_the_results": {"notes": ["The crystal lies 60 meV per atom above another structure of this formula, one built by analogy with a form of Sc₂RuIn, in space group P4/mmm too but with its atoms arranged differently. That structure has a formation energy of −0.622 eV per atom and 17.9 Å³ per atom, and is listed with 4 atoms in its primitive cell. On its own mesh of k-points, that structure's gap is zero in r²SCAN.", "No lower state came from starting with parallel spins."]}, "run_times": {"relaxation_and_ground_state": ["The learned potential PET-MAD, first guess at the structure, which DFT may not use (4 atoms): 13 s on 4 vCPUs (AMD EPYC).", "r²SCAN single point, 4 runs (4 atoms): from 4 s (175 k-points, spin-polarised) to 10 s (432 k-points, spin-polarised, light settings) on 4 vCPUs, summing to 23 s.", "r²SCAN relaxation (4 atoms, 504 k-points, 6 steps): 15 s on 4 vCPUs (Intel Xeon).", "r²SCAN relaxation (4 atoms, 3,146 k-points, 5 steps): 18 s on 16 vCPUs (Intel Xeon).", "r²SCAN single point with band energies (4 atoms, 576 k-points, bands at 273 k-points): 12 s on 4 vCPUs (Intel Xeon).", "Together these used 9.0 vCPU-minutes."]}}